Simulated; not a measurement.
{"formula": "CsTiCl3", "space_group": "C2/m", "property": "a calculation that gave no result", "of": {"calculation": "the phonons' Boltzmann equation", "settings": {"functional": "r2SCAN+U", "temperature": 300, "grain": 100}}, "method": {"name": "the phonons' Boltzmann equation, for the crystal as relaxed in r²SCAN+U+rVV10 (U = 1.4 eV on Ti)", "program": "dft"}, "notes": ["The remaining notes are on the crystal's structure and ground state.", "In our tests on five chlorides and bromides, the gap in r²SCAN with a U was up to 1.5 eV too narrow.", "r²SCAN+U+rVV10 can choose the wrong magnetic order, or give one to a crystal that really has none.", "With a U, an order of the d orbitals can distort a crystal far more than it really does."], "caution": "Some of these results are doubtful; see the notes after them.", "structure": {"cell": {"a": 12.568, "b": 7.193, "c": 12.31, "beta": 90.12}, "sites": [["Cs", "4i", 0.333, 0, 0.1226], ["Cs", "4i", 0.3334, 0, 0.6267], ["Ti", "2a", 0, 0, 0], ["Ti", "2c", 0, 0, 0.5], ["Ti", "4i", 0.0004, 0, 0.2523], ["Cl", "4i", 0.1614, 0, 0.8741], ["Cl", "4i", 0.1628, 0, 0.3766], ["Cl", "8j", 0.0802, 0.2442, 0.1276], ["Cl", "8j", 0.0802, 0.2445, 0.6245]], "relaxed_in": "r²SCAN+U+rVV10 (U = 1.4 eV on Ti)", "starting_structure": "a calculated one from the Materials Project"}, "ground_state": {"method": "r²SCAN+U+rVV10", "program": "dft", "energy_above_hull_meV_per_atom": 0, "magnetic_order": "antiferromagnetic"}, "notes_on_the_results": {"notes": ["Those differ slightly, which adds to the error of any difference between the runs, and can by itself fail a check.", "It was stopped before it finished.", "The remaining notes are on the crystal's structure and ground state.", "The crystal's relaxation began in space group P6_3/mmc with 10 atoms in the primitive cell, and didn't keep that symmetry."]}, "run_times": {"this_calculation": ["Drawing of randomly displaced supercells: 3 s on 4 vCPUs (AMD EPYC).", "PBEsol+U single point, 5 runs (40 atoms, spin-polarised): from 14 s (8 k-points) to 82 s (40 k-points) on 16 vCPUs (AMD EPYC), summing to 2.8 min.", "PBEsol+U search for the lowest filling of the orbitals, 2 runs (40 atoms, 2 k-points, spin-polarised, light settings): 7.5 to 11 min each on 4 vCPUs (AMD EPYC).", "r²SCAN+U+rVV10 single point, with its SCF unconverged, 8 runs (spin-polarised): from 39 min (160 atoms, 1 k-point) to 93 min (120 atoms, 4 k-points) on 16 vCPUs (AMD EPYC), summing to 8.7 h.", "r²SCAN+U+rVV10 single point, with its SCF unconverged, 7 runs (spin-polarised): from 29 min (160 atoms, 2 k-points) to 2.0 h (120 atoms, 2×2×2 k-mesh) on 32 vCPUs (AMD EPYC), summing to 7.2 h.", "r²SCAN+U+rVV10 single point, 21 runs (spin-polarised): from 7.5 min (160 atoms, 1 k-point) to 40 min (120 atoms, 2×2×2 k-mesh) on 16 vCPUs (AMD EPYC), summing to 6.4 h.", "r²SCAN+U+rVV10 single point, 4 runs (spin-polarised): from 9.4 min (160 atoms, 2 k-points) to 47 min (200 atoms, 2×2×2 k-mesh) on 32 vCPUs, summing to 1.9 h.", "PBEsol+U relaxation, 2 runs (40 atoms, 8 k-points, spin-polarised): 18 s (2 steps) and 84 s (7 steps) on 16 vCPUs (AMD EPYC).", "PBEsol+U single point with band energies, 2 runs (40 atoms, 40 k-points, spin-polarised): 68 s (bands at 41 k-points) and 1.9 min (bands at 67 k-points) on 16 vCPUs (AMD EPYC).", "PBEsol+U DFPT permittivity and Born charges with their ground state (40 atoms, 8 k-points, 48-point k-mesh for the field's response in a reduced basis, spin-polarised): 13 min on 32 vCPUs (AMD EPYC).", "r²SCAN+U+rVV10 single point, 6 runs (spin-polarised): from 62 min (120 atoms, 3 k-points) to 2.3 h (120 atoms, 4 k-points) on 32 vCPUs, summing to 9.3 h.", "r²SCAN+U+rVV10 single point, out of memory (120 atoms, 2×2×2 k-mesh, spin-polarised): 17 s on 32 vCPUs (AMD EPYC).", "Together these used 838 vCPU-hours."]}}